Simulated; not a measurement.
{"formula": "MnVCl6", "space_group": "P1", "property": "electric field gradients and quadrupole couplings", "method": {"name": "r²SCAN+U+rVV10 (U = 1.7 eV on Mn and 1 eV on V)", "program": "dft", "known_error": "In our tests on 74 crystals, none a known magnet or with a U, 83 quadrupole couplings lay typically 10% from the measured ones, but small ones can be far off, and in four salts with nearly degenerate d orbitals Fe's Mössbauer splittings were mostly 1.6 to 3 times too large."}, "notes": ["The gradients are for atoms at rest. Vzz is the tensor's principal value of largest size. A coupling is the size of eQVzz/h, for the isotope's tabulated quadrupole moment Q (Stone, IAEA, INDC(NDS)-0833, 2021). A site's number counts its element's sites in the structure's order.", "The gradients are those of the magnetic state, whose order, uneven filling of the orbitals or slight distortion can give a site a gradient or an asymmetry that the structure's symmetry forbids. Where it makes a site's atoms differ, the largest is given. An NQR line leaves out the hyperfine field of that order, which would split it.", "The remaining notes are on the crystal's structure and ground state.", "In our tests on five chlorides and bromides, the gap in r²SCAN with a U was up to 1.5 eV too narrow.", "r²SCAN+U+rVV10 can choose the wrong magnetic order, or give one to a crystal that really has none."], "caution": "The crystal's structure or ground state is in some doubt; see the notes after the results.", "structure": {"cell": {"a": 6.037, "b": 6.03, "c": 6.094, "alpha": 79.33, "beta": 71.84, "gamma": 61.99}, "sites": [["Mn", "1a", 0, 0, 0], ["V", "1a", 0.6577, 0.6572, 1.0011], ["Cl", "1a", 0.0487, 0.3389, 0.7745], ["Cl", "1a", 0.2632, 0.9735, 0.224], ["Cl", "1a", 0.4293, 0.6837, 0.7522], ["Cl", "1a", 0.5992, 0.3436, 0.2512], ["Cl", "1a", 0.7639, 0.9852, 0.7697], ["Cl", "1a", 0.9091, 0.6844, 0.2306]], "relaxed_in": "r²SCAN+U+rVV10 (U = 1.7 eV on Mn and 1 eV on V)", "starting_structure": "a guess, made by putting other elements into another crystal's structure, and relaxing or resizing it with learned potentials"}, "values": {"sites": {"Mn": {"Vzz_1e21_V_per_m2": -2.61, "asymmetry": 0.08, "isotope": "55Mn", "quadrupole_coupling_size_MHz": 20.8, "highest_NQR_line_MHz": 6.24}, "V": {"Vzz_1e21_V_per_m2": -7.84, "asymmetry": 0.13, "isotope": "51V", "quadrupole_coupling_size_MHz": 9.85, "highest_NQR_line_MHz": 2.11}, "Cl1": {"Vzz_1e21_V_per_m2": -13.7, "asymmetry": 0.78, "Vzz_axis": "at 89° to its shortest bond (to Mn)", "isotope": "35Cl", "quadrupole_coupling_size_MHz": 27.0, "highest_NQR_line_MHz": 14.8}, "Cl2": {"Vzz_1e21_V_per_m2": -13.7, "asymmetry": 0.77, "Vzz_axis": "at 89° to its shortest bond (to Mn)", "isotope": "35Cl", "quadrupole_coupling_size_MHz": 27.1, "highest_NQR_line_MHz": 14.8}, "Cl3": {"Vzz_1e21_V_per_m2": 6.92, "asymmetry": 0.4, "Vzz_axis": "towards a neighbouring V", "isotope": "35Cl", "quadrupole_coupling_size_MHz": 13.7, "highest_NQR_line_MHz": 7.02}, "Cl4": {"Vzz_1e21_V_per_m2": 6.92, "asymmetry": 0.41, "Vzz_axis": "towards a neighbouring V", "isotope": "35Cl", "quadrupole_coupling_size_MHz": 13.7, "highest_NQR_line_MHz": 7.02}, "Cl5": {"Vzz_1e21_V_per_m2": -13.2, "asymmetry": 0.62, "Vzz_axis": "at 88° to its shortest bond (to Mn)", "isotope": "35Cl", "quadrupole_coupling_size_MHz": 26.0, "highest_NQR_line_MHz": 13.8}, "Cl6": {"Vzz_1e21_V_per_m2": -13.2, "asymmetry": 0.63, "Vzz_axis": "at 88° to its shortest bond (to Mn)", "isotope": "35Cl", "quadrupole_coupling_size_MHz": 26.1, "highest_NQR_line_MHz": 13.9}}}, "ground_state": {"method": "r²SCAN+U+rVV10", "program": "dft", "energy_above_hull_meV_per_atom": 0, "magnetic_order": "ferromagnetic"}, "notes_on_the_results": {"notes": ["By Löwdin's projections, Cl1's p orbital along the axis of Vzz holds 1.95 electrons, and the two across it 1.74 each on average; Cl2's p orbital along the axis of Vzz holds 1.95 electrons, and the two across it 1.74 each on average; Cl6's p orbital along the axis of Vzz holds 1.95 electrons, and the two across it 1.74 each on average. These counts move charge from anions to cations, so they compare only between sites with like neighbours, and to about 0.03 electron. In our tests such counts followed large changes of a gradient, but not always those of about 10%.", "The remaining notes are on the crystal's structure and ground state.", "The electrons with a U may settle in several states, and this is the lowest that a search found in this cell."]}, "run_times": {"this_property": ["r²SCAN+U+rVV10 single point with electric field gradients (8 atoms, 288 k-points, spin-polarised): 65 s on 16 vCPUs (Intel Xeon).", "r²SCAN+U+rVV10 single point (8 atoms, 288 k-points, spin-polarised): 58 s on 16 vCPUs (Intel Xeon).", "Together these used 33 vCPU-minutes."]}}